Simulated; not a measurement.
{"formula": "Mg7Bi", "space_group": "Fm-3m", "property": "plasma frequency and Fermi velocity", "method": {"name": "r²SCAN", "program": "The DFT code and BoltzTraP2 26.3.1", "known_error": "In our tests on 28 metals, its plasma frequencies missed the measured ones by 13% in the median and were mostly too high, most of all in the magnets Fe and FeSn, at 1.7 and 2.6 times the measured."}, "notes": ["BoltzTraP2 interpolated the bands from 680 irreducible k-points. The sums over the Fermi surface are at 300 K, without spin–orbit coupling. The plasma frequency is Drude's, unscreened. All electrons are taken to have one mean free path λ, which isn't calculated. Correlations that make electrons heavier are left out."], "structure": {"cell": {"a": 9.082}, "sites": [["Mg", "4a", 0, 0, 0], ["Mg", "24d", 0, 0.25, 0.25], ["Bi", "4b", 0.5, 0.5, 0.5]], "relaxed_in": "r²SCAN", "starting_structure": "a calculated one from the Alexandria database"}, "values": {"plasma_frequency_eV": 5.83, "rms_fermi_velocity_1e5_m_per_s": 8.79, "resistivity_times_mean_free_path_1e-16_ohm_m2": 13.5}, "ground_state": {"method": "r²SCAN", "program": "dft", "energy_above_hull_meV_per_atom": 61, "magnetic_order": "none"}, "notes_on_the_results": {"notes": ["On their own k-mesh, these sums have 0.39 states per eV and atom at the Fermi level."]}, "run_times": {"this_property": ["r²SCAN single point with band energies, 3 runs (8 atoms, 6×6×6 k-mesh): from 8 s (bands at 22 k-points) to 18 s (bands at 120 k-points) on 4 vCPUs (AMD EPYC), summing to 35 s.", "r²SCAN single point with band energies, 6 runs (8 atoms, 6×6×6 k-mesh): from 7 s (bands at 256 k-points) to 11 s (bands at 680 k-points) on 16 vCPUs (AMD EPYC), summing to 58 s.", "BoltzTraP2, band interpolation and Boltzmann transport, 5 runs (8 atoms, 7 bands): from 13 s (47 irreducible k-points) to 20 s (680 irreducible k-points) on 4 vCPUs (AMD EPYC), summing to 82 s.", "Together these used 23 vCPU-minutes."]}}